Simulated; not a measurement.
{"material": "P2₁/m Pt₆Si₅(001) on P4/mmm TiAl(101)", "family": "joints between two conductors", "design": {"substrate": "TiAl", "film": "Pt6Si5", "fit": 1}, "method": "One abrupt interface between two stoichiometric slabs in vacuum, at 0 K, with the film strained to the substrate. Indices are on the axes of each space group's standard setting. Each crystal was relaxed beforehand in r²SCAN+rVV10 in VASP. The learned potential PET-MAD ranked its faces and endings, and with D3 chose the arrangement, and but for magnetic metals and some other magnets set the film's thinning and inner displacements and each slab's far face, which DFT holds as they are. r²SCAN+rVV10 in our DFT code (PAW, 480 eV, dipole correction) relaxed up to 6 Å on each side of the interface, and the same atoms of each slab alone, for up to three pairs of endings. The values are those of the pair with the highest work of separation less the cost of its two cuts, which is the potential's less what the bare slabs gain in DFT.", "check_against_measurements": {"summary": "The works were compared with published values for 30 pairs. The 6 pairs of solid elements, whose values rest on estimated surface energies, were 0.27 J/m² off (root mean square), but the 24 of a metal on a carbide, nitride or boride, mostly measured as liquid drops and then raised by 28% (the median by which the solid metals' calculated surface energies exceed their liquids' measured surface tensions), were 1.3 J/m² too high on average, and their differences hardly beat predicting none (1.15 against 1.26 J/m²). The work functions of 41 faces, nearly all of elements, were 0.31 eV off, and 0.11 eV too low on average. Works between other compounds, and the distance, are unchecked. About a fifth of the library was added after this comparison: most of its magnets, ordered alloys and semimetals, every crystal of over 24 atoms, and those with Pr, Nd or a noble gas.", "properties": {"work of separation": {"bar": "missed, with an error in a change of 1.18 J/m², against a bar of 0.45 and 1.44 for predicting no change", "least_change_taken_as_resolved": "1.45 J/m²"}, "contact potential": {"bar": "missed, with an error in a change of 0.41 eV, against a bar of 0.30 and 0.82 for predicting no change", "least_change_taken_as_resolved": "0.45 eV"}}}, "warnings": ["Nothing tests how far the two crystals would react in time, or whether this interface could be grown. Other faces, endings or oxygen contents can give very different values."], "substrate": {"formula": "TiAl", "space_group": "P4/mmm", "lattice_lengths_A": [2.806, 2.806, 4.061], "face": "(101)", "cells_in_the_ending": 1, "outer_planes_before_relaxing": "TiAl, TiAl at 2.3 Å", "on_the_relaxed_bare_face": "each element's outermost atom lies at a depth of 0.0 Å for Al and 0.1 Å for Ti", "bare_work_function_eV": 4.41}, "film": {"formula": "Pt6Si5", "space_group": "P2_1/m", "lattice_lengths_A": [6.174, 3.518, 15.455], "face": "(001)", "cells_in_the_ending": 1, "outer_planes_before_relaxing": "Pt, PtSi at 0.4 Å, Si at 1.7 Å, PtSi at 2.6 Å", "on_the_relaxed_bare_face": "each element's outermost atom lies at a depth of 0.0 Å for Pt and 0.1 Å for Si", "note": "The lattice lengths are the unstrained crystal's, and the bare levels the strained film's.", "bare_work_function_eV": 5.2}, "fit": "7 cells of Pt₆Si₅(001) on 11 of TiAl(101), with [1-30] along [1-4-1], in 152.4 Å² and 264 atoms; the film is strained by +2.2% and −2.0% in the plane and +0.1% along its normal", "values": {"work_of_separation_J_per_m2": 3.69, "shortest_distance_across_A": 2.44, "contact_potential_eV": 0.79}, "standard_errors": {"work_of_separation_J_per_m2": 0.08, "shortest_distance_across_A": 0.01}, "definitions": {"work_of_separation_J_per_m2": "The energy to part the interface into two relaxed slabs, with the film still strained.", "shortest_distance_across_A": "The shortest distance between an atom of the substrate and one of the film.", "contact_potential_eV": "The film's work function less the substrate's, on the bare faces that join.", "standard_errors": "Rough allowances for tied endings, a field in a slab, charge in r²SCAN's bands or a semimetal's gap on the k-mesh. They aren't statistical, and leave out the method's own error."}, "search": ["the learned potential PET-MAD, with D3's dispersion, relaxed 48 placings of 3 pairs of endings, and has a work of separation of 3.87 J/m² for this one", "TiAl ends, before relaxing and in one cell of its face, in TiAl, TiAl at 2.3 Å", "Pt₆Si₅ ends, before relaxing and in one cell of its face, in Pt, PtSi at 0.4 Å, Si at 1.7 Å, PtSi at 2.6 Å", "TiAl's (101) is (111) on the fcc-like axes that are often used for it"], "other_endings": ["in the same DFT with Pt₆Si₅ ending in PtSi, Pt at 0.4 Å, Pt at 2.0 Å, PtSi at 2.3 Å, which ranks 0.03 J/m² behind: contact potential +0.80 eV and work of separation 3.85 J/m², with a bare work function of 5.21 eV for Pt₆Si₅ and Pt–Al nearest across (its joined cell's furthest atom, of Si, moved 1.28 Å; less sure, for a rearranged joined cell)", "in the same DFT with Pt₆Si₅ ending in Si, PtSi at 0.8 Å, Pt₂ at 2.5 Å, which ranks 0.51 J/m² behind: contact potential +0.58 eV and work of separation 3.35 J/m², with a bare work function of 4.99 eV for Pt₆Si₅ and Si–Ti nearest across (its joined cell's furthest atom, of Pt, moved 1.41 Å; less sure, for a rearranged joined cell and a rearranged bare slab)", "another pair of endings ties with the first, in this ranking or in the potential's alone, so its values could have come first"], "bonding": "shortest distance across 2.44 Å (Pt–Al, the film's atom first); contacts within 1.17 times their covalent radii and 0.7 Å of both atoms' shortest: Pt–Al 10.5 per nm² at 2.44–2.98 Å, Pt–Ti 14.4 per nm² at 2.51–3.24 Å, Si–Ti 5.9 per nm² at 2.58–3.12 Å, Si–Al 2.0 per nm² at 2.62–2.70 Å", "structure": {"cell_A": [[-11.225, -4.936, 0.0], [8.419, -9.873, 0.0], [0.0, 0.0, 38.4]], "symbols": "Ti Al Ti Al Ti Al Ti Al Ti Al Ti Al Ti Al Ti Al Ti Al Ti Al Ti Al Ti Al Ti Al Ti Al Ti Al Ti Al Ti Al Ti Al Ti Al Ti Al Ti Al Ti Al Ti Al Ti Al Ti Al Ti Al Ti Al Ti Al Ti Al Ti Al Ti Al Ti Al Ti Al Ti Al Ti Al Ti Al Ti Al Ti Al Ti Al Ti Al Ti Al Ti Al Ti Al Ti Al Ti Al Ti Al Ti Al Ti Al Ti Al Ti Al Ti Al Ti Al Ti Al Ti Al Ti Al Pt Si Pt Si Pt Si Pt Pt Si Si Pt Pt Si Si Pt Pt Si Pt Si Pt Si Pt Pt Si Pt Si Pt Si Pt Pt Si Si Pt Pt Si Si Pt Pt Si Pt Si Pt Si Pt Pt Si Pt Si Pt Si Pt Pt Si Si Pt Pt Si Si Pt Pt Si Pt Si Pt Si Pt Pt Si Pt Si Pt Si Pt Pt Si Si Pt Pt Si Si Pt Pt Si Pt Si Pt Si Pt Pt Si Pt Si Pt Si Pt Pt Si Si Pt Pt Si Si Pt Pt Si Pt Si Pt Si Pt Pt Si Pt Si Pt Si Pt Pt Si Si Pt Pt Si Si Pt Pt Si Pt Si Pt Si Pt Pt Si Pt Si Pt Si Pt Pt Si Si Pt Pt Si Si Pt Pt Si Pt Si Pt Si Pt", "substrate_atoms": 110, "positions_from_the_learned_potential_A": [[-0.0, -11.3, 6.83], [-7.02, -3.88, 6.71], [-8.42, -4.78, 9.11], [1.4, -12.18, 9.09], [-0.0, -13.06, 11.4], [1.4, -10.6, 11.4], [-0.03, -11.51, 13.65], [-7.04, -4.08, 13.6], [-8.39, -5.0, 15.89], [1.37, -12.39, 15.86], [-5.61, -6.37, 6.83], [-4.21, -8.82, 6.71], [-5.61, -9.72, 9.11], [-4.21, -7.25, 9.09], [-5.61, -8.13, 11.4], [-4.21, -5.66, 11.4], [-5.59, -6.54, 13.64], [-4.19, -9.0, 13.72], [-5.48, -9.72, 16.09], [-4.19, -7.23, 15.96], [2.8, -11.3, 6.83], [-4.21, -3.88, 6.71], [-5.61, -4.78, 9.11], [-4.21, -2.31, 9.09], [-5.61, -3.19, 11.4], [4.21, -10.6, 11.4], [2.79, -11.48, 13.67], [-4.18, -4.05, 13.63], [-5.68, -4.85, 15.77], [-4.29, -2.43, 15.91], [-2.81, -6.37, 6.83], [-1.4, -8.82, 6.71], [-2.81, -9.72, 9.11], [-1.4, -7.25, 9.09], [-2.81, -8.13, 11.4], [-1.4, -5.66, 11.4], [-2.78, -6.52, 13.71], [-1.42, -9.0, 13.7], [-2.8, -9.76, 16.08], [-1.34, -7.34, 16.01], [-2.81, -1.43, 6.83], [-1.4, -3.88, 6.71], [-2.81, -4.78, 9.11], [-1.4, -2.31, 9.09], [-2.81, -3.19, 11.4], [-1.4, -0.72, 11.4], [-2.81, -1.56, 13.7], [-1.39, -4.06, 13.71], [-2.88, -4.79, 15.92], [-1.44, -2.44, 15.95], [-0.0, -6.37, 6.83], [1.4, -8.82, 6.71], [-0.0, -9.72, 9.11], [1.4, -7.25, 9.09], [0.0, -8.13, 11.4], [1.4, -5.66, 11.4], [0.01, -6.52, 13.73], [1.37, -9.01, 13.7], [-0.08, -10.03, 15.89], [1.38, -7.41, 16.07], [-0.0, -1.43, 6.83], [1.4, -3.88, 6.71], [-0.0, -4.78, 9.11], [1.4, -2.31, 9.09], [0.0, -3.19, 11.4], [-9.82, -5.66, 11.4], [0.0, -1.61, 13.64], [1.42, -4.1, 13.7], [0.02, -4.88, 16.02], [1.4, -2.53, 15.92], [-2.81, -11.3, 6.83], [-1.4, -13.76, 6.71], [-2.81, -14.65, 9.11], [-1.4, -12.18, 9.09], [-2.81, -13.06, 11.4], [-1.4, -10.6, 11.4], [-2.84, -11.49, 13.75], [-1.42, -13.97, 13.65], [0.06, -0.09, 15.9], [-1.38, -12.49, 15.93], [2.8, -6.37, 6.83], [4.21, -8.82, 6.71], [2.81, -9.72, 9.11], [4.21, -7.25, 9.09], [2.81, -8.13, 11.4], [4.21, -5.66, 11.4], [2.81, -6.56, 13.72], [4.19, -9.01, 13.74], [2.66, -9.93, 15.95], [4.16, -7.36, 16.13], [-8.42, -6.37, 6.83], [-7.02, -8.82, 6.71], [2.81, -4.78, 9.11], [-7.01, -7.25, 9.09], [-8.42, -8.13, 11.4], [-7.02, -5.66, 11.4], [-8.42, -6.56, 13.64], [-6.98, -9.03, 13.69], [2.94, -4.89, 15.95], [-6.97, -7.35, 15.83], [-5.61, -11.3, 6.83], [7.01, -8.82, 6.71], [5.61, -9.72, 9.11], [-4.21, -12.18, 9.09], [5.61, -8.13, 11.4], [-4.21, -10.6, 11.4], [-5.61, -11.49, 13.8], [6.99, -9.01, 13.76], [5.44, -9.87, 16.13], [-4.16, -12.37, 16.22], [-5.32, -11.35, 31.69], [2.65, -4.19, 31.56], [2.96, -6.53, 31.51], [4.66, -7.64, 30.14], [-4.19, -12.11, 29.22], [2.28, -6.06, 29.33], [4.58, -7.6, 27.71], [3.65, -4.87, 27.64], [-4.41, -11.98, 26.79], [3.2, -6.69, 25.94], [5.14, -8.01, 24.97], [3.02, -4.45, 24.92], [-6.27, -10.7, 23.95], [1.36, -5.41, 23.1], [4.54, -7.6, 22.28], [3.57, -4.83, 22.21], [-5.47, -11.31, 20.59], [1.14, -5.33, 20.67], [3.41, -4.82, 19.84], [4.92, -5.95, 18.38], [5.41, -8.25, 18.46], [2.03, -5.97, 18.09], [-8.53, -5.0, 31.69], [-3.36, -12.65, 31.56], [-0.25, -0.18, 31.51], [-9.78, -6.23, 30.14], [-7.4, -5.76, 29.22], [7.49, -9.59, 29.33], [-9.86, -6.19, 27.71], [-2.37, -13.33, 27.64], [-7.62, -5.64, 26.79], [-0.01, -0.34, 25.94], [-9.29, -6.6, 24.97], [-3.0, -12.92, 24.92], [-9.47, -4.36, 23.95], [6.57, -8.93, 23.1], [-9.87, -6.17, 22.24], [-2.41, -13.3, 22.21], [-8.68, -4.83, 20.56], [6.33, -8.83, 20.65], [-2.49, -13.21, 19.82], [-9.31, -4.32, 18.29], [-8.95, -6.66, 18.32], [7.41, -9.42, 18.15], [-3.32, -8.52, 31.69], [-6.57, -6.31, 31.56], [-6.26, -8.64, 31.51], [-4.56, -9.75, 30.14], [-2.19, -9.29, 29.22], [-6.94, -8.18, 29.33], [-4.64, -9.71, 27.71], [-5.58, -6.99, 27.64], [-2.41, -9.16, 26.79], [-6.02, -8.81, 25.94], [-4.08, -10.12, 24.97], [-6.2, -6.57, 24.92], [-4.26, -7.88, 23.95], [-7.86, -7.52, 23.1], [-4.71, -9.74, 22.28], [-5.64, -6.97, 22.18], [-3.54, -8.44, 20.62], [-8.09, -7.33, 20.57], [-5.74, -6.94, 19.75], [-4.22, -8.13, 18.31], [-3.95, -10.45, 18.38], [-7.12, -8.2, 18.13], [1.89, -12.05, 31.69], [-1.36, -9.83, 31.56], [-1.05, -12.17, 31.51], [0.65, -13.28, 30.14], [-5.4, -2.94, 29.22], [-1.73, -11.7, 29.33], [0.57, -13.24, 27.71], [-0.36, -10.51, 27.64], [-5.62, -2.82, 26.79], [-0.81, -12.33, 25.94], [-7.29, -3.77, 24.97], [-0.99, -10.09, 24.92], [0.95, -11.41, 23.95], [-2.65, -11.05, 23.1], [0.62, -13.2, 22.23], [-0.45, -10.5, 22.19], [1.86, -12.02, 20.46], [-2.93, -10.91, 20.61], [-0.46, -10.45, 19.8], [1.17, -11.38, 18.24], [-6.93, -3.95, 18.09], [-1.81, -11.45, 18.12], [-1.31, -5.7, 31.69], [-4.57, -3.49, 31.56], [-4.25, -5.82, 31.51], [-2.56, -6.93, 30.14], [-0.19, -6.47, 29.22], [-4.93, -5.36, 29.33], [-2.64, -6.89, 27.71], [-3.57, -4.17, 27.64], [-0.41, -6.34, 26.79], [-4.02, -5.98, 25.94], [-2.08, -7.3, 24.97], [-4.2, -3.75, 24.92], [-2.26, -5.06, 23.95], [-5.86, -4.7, 23.1], [-2.69, -6.91, 22.27], [-3.62, -4.14, 22.2], [-1.46, -5.61, 20.65], [-6.08, -4.59, 20.53], [-3.65, -4.13, 19.8], [-2.02, -5.22, 18.34], [-1.96, -7.53, 18.57], [-4.87, -5.32, 18.12], [3.9, -9.23, 31.69], [0.65, -7.01, 31.56], [0.96, -9.35, 31.51], [2.65, -10.46, 30.14], [5.03, -9.99, 29.22], [0.28, -8.88, 29.33], [2.57, -10.42, 27.71], [1.64, -7.69, 27.64], [4.81, -9.87, 26.79], [1.19, -9.51, 25.94], [3.13, -10.83, 24.97], [1.01, -7.27, 24.92], [2.95, -8.59, 23.95], [-0.65, -8.23, 23.1], [2.54, -10.5, 22.23], [1.58, -7.72, 22.2], [3.73, -9.14, 20.61], [-0.87, -8.12, 20.64], [1.46, -7.67, 19.8], [3.1, -8.67, 18.31], [3.53, -11.01, 18.29], [0.01, -8.71, 18.06], [0.69, -2.88, 31.69], [5.86, -10.54, 31.56], [-2.25, -3.0, 31.51], [-0.55, -4.11, 30.14], [1.82, -3.65, 29.22], [-2.93, -2.54, 29.33], [-0.64, -4.07, 27.71], [-1.57, -1.35, 27.64], [1.6, -3.52, 26.79], [-2.01, -3.16, 25.94], [-0.07, -4.48, 24.97], [6.22, -10.8, 24.92], [-0.25, -2.24, 23.95], [-3.86, -1.88, 23.1], [-0.64, -4.03, 22.26], [-1.62, -1.33, 22.17], [0.59, -2.78, 20.55], [4.39, -11.61, 20.54], [-1.65, -1.27, 19.75], [-0.04, -2.3, 18.21], [0.2, -4.62, 18.59], [-2.94, -2.52, 18.06]], "relaxed_positions_A": [[-0.0, -11.3, 6.83], [-7.02, -3.88, 6.71], [-8.42, -4.78, 9.11], [1.4, -12.18, 9.09], [0.0, -13.06, 11.4], [1.4, -10.6, 11.4], [-0.02, -11.52, 13.67], [-7.04, -4.09, 13.61], [-8.35, -5.0, 15.94], [1.38, -12.38, 15.9], [-5.61, -6.37, 6.83], [-4.21, -8.82, 6.71], [-5.61, -9.72, 9.11], [-4.21, -7.25, 9.09], [-5.61, -8.13, 11.4], [-4.21, -5.66, 11.4], [-5.58, -6.56, 13.67], [-4.18, -9.01, 13.73], [-5.48, -9.73, 16.09], [-4.2, -7.23, 16.0], [2.8, -11.3, 6.83], [-4.21, -3.88, 6.71], [-5.61, -4.78, 9.11], [-4.21, -2.31, 9.09], [-5.61, -3.19, 11.4], [4.21, -10.6, 11.4], [2.79, -11.5, 13.7], [-4.18, -4.06, 13.64], [-5.66, -4.85, 15.8], [-4.27, -2.41, 15.9], [-2.81, -6.37, 6.83], [-1.4, -8.82, 6.71], [-2.81, -9.72, 9.11], [-1.4, -7.25, 9.09], [-2.81, -8.13, 11.4], [-1.4, -5.66, 11.4], [-2.77, -6.54, 13.75], [-1.41, -9.02, 13.72], [-2.79, -9.76, 16.09], [-1.33, -7.32, 16.04], [-2.81, -1.43, 6.83], [-1.4, -3.88, 6.71], [-2.81, -4.78, 9.11], [-1.4, -2.31, 9.09], [-2.81, -3.19, 11.4], [-1.4, -0.72, 11.4], [-2.8, -1.58, 13.71], [-1.38, -4.06, 13.73], [-2.89, -4.79, 15.95], [-1.43, -2.43, 15.98], [-0.0, -6.37, 6.83], [1.4, -8.82, 6.71], [-0.0, -9.72, 9.11], [1.4, -7.25, 9.09], [0.0, -8.13, 11.4], [1.4, -5.66, 11.4], [0.02, -6.53, 13.73], [1.37, -9.02, 13.72], [-0.07, -10.04, 15.92], [1.39, -7.38, 16.09], [-0.0, -1.43, 6.83], [1.4, -3.88, 6.71], [-0.0, -4.78, 9.11], [1.4, -2.31, 9.09], [0.0, -3.19, 11.4], [-9.82, -5.66, 11.4], [0.0, -1.61, 13.65], [1.42, -4.09, 13.73], [0.01, -4.88, 16.06], [1.4, -2.53, 15.95], [-2.81, -11.3, 6.83], [-1.4, -13.76, 6.71], [-2.81, -14.65, 9.11], [-1.4, -12.18, 9.09], [-2.81, -13.06, 11.4], [-1.4, -10.6, 11.4], [-2.83, -11.52, 13.79], [-1.41, -13.98, 13.67], [0.1, -0.08, 15.92], [-1.36, -12.47, 15.96], [2.8, -6.37, 6.83], [4.21, -8.82, 6.71], [2.81, -9.72, 9.11], [4.21, -7.25, 9.09], [2.81, -8.13, 11.4], [4.21, -5.66, 11.4], [2.81, -6.57, 13.74], [4.19, -9.02, 13.76], [2.65, -9.92, 15.98], [4.18, -7.35, 16.15], [-8.42, -6.37, 6.83], [-7.02, -8.82, 6.71], [2.81, -4.78, 9.11], [-7.01, -7.25, 9.09], [-8.42, -8.13, 11.4], [-7.02, -5.66, 11.4], [-8.42, -6.56, 13.66], [-6.97, -9.03, 13.7], [2.96, -4.91, 15.97], [-6.97, -7.36, 15.84], [-5.61, -11.3, 6.83], [7.01, -8.82, 6.71], [5.61, -9.72, 9.11], [-4.21, -12.18, 9.09], [5.61, -8.13, 11.4], [-4.21, -10.6, 11.4], [-5.62, -11.5, 13.84], [6.99, -9.03, 13.77], [5.43, -9.87, 16.14], [-4.16, -12.37, 16.22], [-5.33, -11.35, 31.72], [2.64, -4.19, 31.58], [2.95, -6.53, 31.54], [4.65, -7.64, 30.17], [-4.21, -12.11, 29.24], [2.27, -6.06, 29.35], [4.56, -7.6, 27.74], [3.63, -4.88, 27.66], [-4.43, -11.99, 26.81], [3.19, -6.69, 25.97], [5.13, -8.01, 25.0], [3.01, -4.46, 24.94], [-6.28, -10.71, 23.97], [1.34, -5.41, 23.13], [4.52, -7.6, 22.3], [3.57, -4.82, 22.24], [-5.46, -11.3, 20.62], [1.17, -5.33, 20.71], [3.43, -4.83, 19.86], [4.95, -5.94, 18.38], [5.41, -8.23, 18.52], [2.03, -5.96, 18.11], [-8.54, -5.0, 31.72], [-3.37, -12.66, 31.58], [-0.26, -0.18, 31.54], [-9.79, -6.23, 30.17], [-7.41, -5.77, 29.24], [7.48, -9.59, 29.35], [-9.87, -6.19, 27.74], [-2.38, -13.34, 27.66], [-7.63, -5.64, 26.81], [-0.02, -0.35, 25.97], [-9.3, -6.6, 25.0], [-3.01, -12.92, 24.94], [-9.48, -4.36, 23.97], [6.56, -8.94, 23.13], [-9.91, -6.2, 22.27], [-2.42, -13.31, 22.23], [-8.72, -4.82, 20.63], [6.34, -8.84, 20.68], [-2.51, -13.22, 19.83], [-9.33, -4.34, 18.34], [-8.98, -6.68, 18.36], [7.37, -9.41, 18.14], [-3.33, -8.53, 31.72], [-6.58, -6.31, 31.58], [-6.27, -8.65, 31.54], [-4.57, -9.75, 30.17], [-2.2, -9.29, 29.24], [-6.95, -8.18, 29.35], [-4.66, -9.72, 27.74], [-5.59, -6.99, 27.66], [-2.42, -9.17, 26.81], [-6.03, -8.81, 25.97], [-4.09, -10.12, 25.0], [-6.21, -6.57, 24.94], [-4.27, -7.89, 23.97], [-7.88, -7.53, 23.13], [-4.73, -9.73, 22.3], [-5.66, -6.96, 22.21], [-3.52, -8.46, 20.65], [-8.08, -7.33, 20.6], [-5.76, -6.93, 19.76], [-4.21, -8.11, 18.35], [-3.93, -10.42, 18.4], [-7.14, -8.19, 18.13], [1.88, -12.05, 31.72], [-1.37, -9.84, 31.58], [-1.06, -12.17, 31.54], [0.64, -13.28, 30.17], [-5.41, -2.94, 29.24], [-1.74, -11.71, 29.35], [0.56, -13.24, 27.74], [-0.37, -10.52, 27.66], [-5.63, -2.82, 26.81], [-0.82, -12.33, 25.97], [-7.3, -3.78, 25.0], [-1.0, -10.1, 24.94], [0.94, -11.41, 23.97], [-2.66, -11.05, 23.13], [0.62, -13.19, 22.26], [-0.46, -10.5, 22.21], [1.86, -12.04, 20.49], [-2.92, -10.92, 20.65], [-0.46, -10.45, 19.81], [1.18, -11.41, 18.26], [-6.94, -3.97, 18.16], [-1.82, -11.47, 18.14], [-1.32, -5.71, 31.72], [-4.58, -3.49, 31.58], [-4.27, -5.82, 31.54], [-2.57, -6.93, 30.17], [-0.2, -6.47, 29.24], [-4.94, -5.36, 29.35], [-2.65, -6.89, 27.74], [-3.58, -4.17, 27.66], [-0.42, -6.35, 26.81], [-4.03, -5.99, 25.97], [-2.09, -7.3, 25.0], [-4.21, -3.75, 24.94], [-2.27, -5.07, 23.97], [-5.87, -4.7, 23.13], [-2.7, -6.92, 22.29], [-3.64, -4.13, 22.23], [-1.45, -5.63, 20.69], [-6.09, -4.62, 20.56], [-3.65, -4.14, 19.86], [-2.03, -5.23, 18.38], [-1.93, -7.55, 18.57], [-4.84, -5.3, 18.12], [3.89, -9.23, 31.72], [0.64, -7.02, 31.58], [0.95, -9.35, 31.54], [2.64, -10.46, 30.17], [5.01, -10.0, 29.24], [0.27, -8.89, 29.35], [2.56, -10.42, 27.74], [1.63, -7.7, 27.66], [4.79, -9.87, 26.81], [1.18, -9.51, 25.97], [3.12, -10.83, 25.0], [1.0, -7.28, 24.94], [2.94, -8.59, 23.97], [-0.66, -8.23, 23.13], [2.51, -10.51, 22.25], [1.57, -7.72, 22.23], [3.71, -9.14, 20.65], [-0.85, -8.14, 20.66], [1.49, -7.66, 19.83], [3.12, -8.66, 18.3], [3.52, -11.02, 18.33], [0.08, -8.67, 18.05], [0.68, -2.89, 31.72], [5.85, -10.54, 31.58], [-2.26, -3.0, 31.54], [-0.57, -4.11, 30.17], [1.81, -3.65, 29.24], [-2.94, -2.54, 29.35], [-0.65, -4.07, 27.74], [-1.58, -1.35, 27.66], [1.59, -3.52, 26.81], [-2.02, -3.17, 25.97], [-0.08, -4.48, 25.0], [6.21, -10.8, 24.94], [-0.26, -2.25, 23.97], [-3.87, -1.88, 23.13], [-0.65, -4.03, 22.29], [-1.65, -1.33, 22.2], [0.58, -2.79, 20.57], [4.4, -11.62, 20.57], [-1.67, -1.28, 19.76], [-0.06, -2.34, 18.24], [0.2, -4.65, 18.62], [-3.01, -2.58, 18.05]], "largest_force_eV_per_A": 0.021}, "run_times": ["structure search with the learned potential PET-MAD and D3 (264 atoms): 703 s on 16 vCPUs (AMD EPYC).", "r²SCAN+rVV10 relaxation of a slab in our DFT code, 7 runs (110 to 264 atoms): 151 to 2,347 s each on 16 vCPUs (Intel Xeon).", "r²SCAN+rVV10 single point of a slab in our DFT code, 3 runs (264 atoms): 483 to 1,046 s each on 60 vCPUs (AMD EPYC, Intel Xeon).", "r²SCAN+rVV10 single point of a slab in our DFT code, 4 runs (110 to 154 atoms): 205 to 977 s each on 16 vCPUs (Intel Xeon)."]}